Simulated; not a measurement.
{"formula": "LaCoGe3", "space_group": "I4mm", "property": "sound speeds, the Debye temperature, and rough estimates of the thermal conductivity", "method": {"name": "Christoffel's equation for sound, starting from the crystal as relaxed in r²SCAN+D4", "program": "dft", "run_in": "r²SCAN+D4", "by_quantity": ["Debye temperature, longitudinal speed of sound, transverse speed of sound: r²SCAN+D4, from the elastic constants"], "in_general": "The elastic constants, from strained cells in the ground state's own method, give the speeds and the Debye temperature. Cahill's model gives the conductivity of a glass, and Slack's formula a rough one for the crystal, with no scattering calculated and the anharmonicity guessed from Poisson's ratio. In our test on 51 measured crystals, with r²SCAN's elastic constants, Slack's was typically off by a factor of 2.6, either way. The ground state's own program gives the stresses. Our own scripts fit the elastic constants to them, and apply the published formulas."}, "structure": {"cell": {"a": 4.328, "c": 9.819}, "sites": [["La", "2a", 0, 0, 0], ["Co", "2a", 0, 0, 0.3348], ["Ge", "2a", 0, 0, 0.5677], ["Ge", "4b", 0, 0.5, 0.2419]], "relaxed_in": "r²SCAN+D4", "starting_structure": "a measured one from the Crystallography Open Database"}, "values": {"longitudinal_sound_speed_of_a_polycrystal_in_km/s": 5.0, "shear_sound_speed_of_a_polycrystal_in_km/s": 2.86, "Debye_mean_of_the_sound_speeds_in_km/s": 3.17, "highest_sound_speed_in_any_direction_in_km/s": 5.09, "lowest_sound_speed_in_any_direction_in_km/s": 2.74, "acoustic_impedance_of_a_polycrystal_in_MRayl": 37.5, "Debye_temperature_from_the_elastic_constants_in_K": 358, "least_lattice_thermal_conductivity_at_300_K_by_Cahill's_model_in_W/(m_K)": 0.78, "lattice_thermal_conductivity_at_300_K_by_Slack's_formula_in_W/(m_K)": null}, "notes_on_the_results": {"notes": ["Sound, from the elastic constants by the DFT code's r²SCAN+D4: in a polycrystal 5.00 km/s lengthwise and 2.86 in shear, from a bulk modulus of 106 GPa, a shear modulus of 61.2 GPa and a density of 7.51 g/cm³. Its acoustic impedance is 37.5 MRayl.", "The three waves' speeds in km/s are 5.09, 2.97 and 2.74 along a; 4.96, 2.74 and 2.74 along c. Over all directions they range from 2.74 to 5.09.", "Debye temperature: 358 K, from a mean speed of 3.17 km/s, which is over the single crystal's directions and weights the slowest waves most.", "Cahill's model gives 0.78 W/(m K) at 300 K for the conductivity that its lattice would have as a glass, which is roughly the least that it could have.", "In r²SCAN+D4 it is a metal, whose electrons carry and scatter heat, so Slack's estimate is left out.", "A scan of these strained cells with the program dftd4 found no sharp step in D4."]}, "run_times": {"this_calculation": ["r²SCAN+D4 relaxation in a fixed cell for the elastic constants, 5 runs (5 atoms, 16×16×16 k-mesh): from 52 s (3 steps) to 3.6 min (5 steps) on 16 vCPUs (AMD EPYC), summing to 11 min.", "dftd4, D4 dispersion coefficients under strain (5 atoms): 1 s on 4 vCPUs (Intel Xeon).", "Together these used 2.9 vCPU-hours."]}}